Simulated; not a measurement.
{"formula": "CsAg2ReBr8", "space_group": "P-1", "property": "magnetic ground state among collinear orders", "method": {"name": "r²SCAN+rVV10", "program": "dft", "known_error": "On oxides and halides that come out as metals without a U in our tests, it told rightly whether a magnet has a net moment or is an antiferromagnet in 25 of 44, and gave moments to 32 of 38 that have no magnetic order. Its competing phases and elements may have used any of our builds. Put on one zero, their energies agreed within 0.13 meV per atom in nine of ten, but about one magnetic run in fifty ended in another state."}, "notes": ["The moments are spins alone, and a site's is that within a sphere whose radius is about 0.4 of its atom's shortest bond. That holds only a third to three quarters of a 4d or 5d ion's spin.", "A label such as Br1 counts that element's sites, in the structure's order.", "The values with spin–orbit coupling rest on a further run, with no atom moved and the spins started along c. All the others leave it out.", "The polarisation is averaged over about 0.1 eV.", "Without a U, r²SCAN+rVV10 can turn an insulating oxide or halide with moments into a metal.", "The magnetic orders were compared without spin–orbit coupling, which is strong on Re, and can change which is lowest.", "r²SCAN+rVV10 can give a metal moments that are too large, or that the real one lacks, and can choose the wrong order."], "caution": "Some of these results are doubtful; see the notes after them.", "structure": {"cell": {"a": 6.774, "b": 6.704, "c": 8.189, "alpha": 78.69, "beta": 85.37, "gamma": 88.44}, "sites": [["Cs", "1a", 0, 0, 0], ["Ag", "2i", 0.4763, 0.5055, 0.767], ["Re", "1g", 0, 0.5, 0.5], ["Br", "2i", 0.0252, 0.551, 0.7919], ["Br", "2i", 0.1877, 0.8198, 0.3966], ["Br", "2i", 0.3196, 0.2961, 0.5223], ["Br", "2i", 0.4885, 0.2217, 0.0404]], "relaxed_in": "r²SCAN+rVV10", "starting_structure": "a calculated one from the Alexandria database"}, "values": {"magnetic_order": "ferromagnetic", "kind_of_order_is_decided_in_this_method": false, "net_moment_μB_per_formula_unit": 2.74, "magnetisation_T": 0.088, "site_moments_μB": {"Re": 1.81, "Br1": 0.04, "Br2": 0.05}, "spin_polarisation_at_fermi_level_percent": 42, "with_spin_orbit": {"sizes_of_spin_moments_μB": {"Re": 1.76}, "net_spin_moment_μB_per_formula_unit": 2.49}, "without_it_on_the_same_k_points": {"sizes_of_spin_moments_μB": {"Re": 1.81}, "net_spin_moment_μB_per_formula_unit": 2.57}, "list_of_orders": [{"order": "spins opposed in all of the Re–Re pairs at 6.70 Å, none at 6.77 Å and all at 8.19 Å", "energy_meV_per_magnetic_atom": -0.9}, {"order": "parallel spins", "energy_meV_per_magnetic_atom": 0}, {"order": "spins opposed in all of the Re–Re pairs at 6.70 Å, all at 6.77 Å and all at 8.19 Å", "energy_meV_per_magnetic_atom": 2.7}, {"order": "spins opposed in none of the Re–Re pairs at 6.70 Å, half at 6.77 Å and half at 8.19 Å", "energy_meV_per_magnetic_atom": 3.3}]}, "ground_state": {"method": "r²SCAN+rVV10", "program": "dft", "energy_above_hull_meV_per_atom": 52}, "notes_on_the_results": {"notes": ["By their coarse meshes of k-points, the list's energies can be several meV off.", "The crystal's relaxation moved far from the starting structure.", "The magnetic order is undecided, since the lowest states are too close to rank with confidence. One of them has opposed spins and no net moment, and the values are for another.", "No state is clearly lower than this one, of those found from 18 collinear starts. The list's distances and energies, per Re, are from rougher runs with fewer k-points, on the structure relaxed from parallel spins. With the full k-points, and relaxed only where that promised a gain, the best other state lies 0.5 meV per Re lower. That is so slight that parallel spins are shown by convention. The list leaves out further states, from +4.2 up.", "The ground state's Fermi level lies about 0.3 eV below a gap of about 0.9 eV, with 1 hole between them for every 12 atoms. It isn't a half-metal: the minority spin has a gap of 1.01 eV, but the Fermi level lies 0.23 eV below it."]}}